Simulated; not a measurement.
{"formula": "La3Hg2", "space_group": "I4/mmm", "property": "orbital make-up of the electronic states", "method": {"name": "r²SCAN, with Löwdin's projections of the states", "program": "our DFT code", "known_error": "In our tests on 61 crystals, our DFT code and VASP agreed within 0.05 eV on a centre and 1 point on a share nine times in ten, but another choice of orbitals often changes a share by 10 to 60% of itself, and typically moves a centre by 0.1 eV, or by 0.3 for an early metal's d and 0.7 for a metal's p."}, "notes": ["Our DFT code projects the states on free atoms' orbitals, made orthogonal by Löwdin's method, and our own script averages over energy, so counts and shares are approximate.", "A shell's centre is the mean energy of the middle 80% of its filled states, over all its element's atoms, and its marks are the means around their 10% and 90% points. Its count includes its share of the bonds, so a formally empty shell has one too.", "Energies are from the Fermi level, and states are counted down to −12 eV, or −17 for La 5d and Hg 5d. A shell may have gaps between its marks, so its centre is a mean and needn't be a level. Weight in a distant band can pull a mark far out, and the centre too.", "Densities of states are of both spins, and are converged to about 5%, except beside narrow peaks and in dips. Those at the Fermi level are averaged over about 0.1 eV, so beside a steep edge they take in its tail.", "The rest of the states lies in shells that aren't named, such as most elements' outer s, or in no orbital, as between the atoms. Most metals' empty p shells aren't projected on, so their neighbours' counts and shares take in part of that weight.", "The d shell of La is wide enough to take in part of the neighbours' states, so its weight in the filled states and at the Fermi level can be too high.", "The f shell of La is empty in the free atom, so its count is mixed in from other states, and its weight in the filled states and at the Fermi level depends much on the projection.", "These states are calculated without spin–orbit coupling, which would split Hg 5d.", "The remaining notes are on the crystal's structure and ground state.", "r²SCAN can give a metal moments that are too large, or that the real one lacks, and can choose the wrong order."], "caution": "The crystal's structure or ground state is in some doubt; see the notes after the results.", "values": {"filled_shells": {"La 5d": {"electrons_per_atom": 2.4, "centre_eV": -1.36, "lower_mark_eV": -5.3, "upper_mark_eV": -0.2}, "La 4f": {"electrons_per_atom": 0.1, "centre_eV": -0.98, "lower_mark_eV": -5.1, "upper_mark_eV": -0.1}, "Hg 5d": {"electrons_per_atom": 9.8, "centre_eV": -7.61, "lower_mark_eV": -7.8, "upper_mark_eV": -7.4}}, "states_at_the_fermi_level_per_eV_per_atom": 0.88, "mean_states_per_eV_per_atom_in_ranges_from_the_fermi_level": {"−1.5 to 0 eV": 0.93, "−0.3 to 0 eV": 0.99, "0 to 0.3 eV": 0.87, "0 to 1.5 eV": 1.48}, "shares_at_the_fermi_level_percent": {"La 5d": 71, "La 4f": 8, "Hg 5d": 1, "the rest": 19}, "states_at_the_fermi_level_per_eV_per_atom_of_its_element": {"La 5d": 1.05, "La 4f": 0.12, "Hg 5d": 0.032}}, "structure": {"cell": {"a": 3.918, "c": 20.48}, "sites": [["La", "2a", 0, 0, 0], ["La", "4e", 0, 0, 0.1866], ["Hg", "4e", 0, 0, 0.402]], "relaxed_in": "r²SCAN", "starting_structure": "a calculated one from the Alexandria database"}, "ground_state": {"method": "r²SCAN", "program": "our DFT code", "energy_above_hull_meV_per_atom": 18, "magnetic_order": "ferromagnetic", "kind_of_order_is_decided_in_this_method": false}, "notes_on_the_results": {"notes": ["Within 1.5 eV of the Fermi level the density of states, per eV and atom and averaged over about 0.1 eV, is highest (3.60) at the upper end of that range. Within 1.5 eV of the Fermi level it is lowest (0.73) at −0.55 eV.", "The remaining notes are on the crystal's structure and ground state.", "The magnetic order is undecided, since the lowest states are too close to rank with confidence."]}, "run_times": {"this_property": ["Our DFT code, r²SCAN single point with density of states (5 atoms, 9×9×9 k-mesh, 17×17×17 k-mesh for the density of states, spin-polarised): 32 s on 16 vCPUs (AMD EPYC)."]}}